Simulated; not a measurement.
{"formula": "C12H20N4O12P4", "space_group": "P-1", "property": "refractive index and optical absorption", "method": {"name": "r²SCAN+rVV10 by independent particles, moved to HSE06's gap, without excitons, local fields, phonons or spin–orbit coupling", "program": "dft", "known_error": "In our tests on three crystals of molecules or rare-gas atoms the refractive index was 6 to 9% too high, partly because their relaxed cells are denser than the measured ones."}, "notes": ["Local fields, which are strong in a molecule or a molecular ion, would lower the index most along its bonds, and can halve the birefringence, though they hardly changed a carbonate's.", "The onsets rest on HSE06's gap, which is too narrow in such crystals, and leave out excitons, which lower a real edge and so take back much of that error, or reverse it. In our two tests, that gap lay 0.3 and 0.4 eV above the measured edge of absorption.", "Coordinates of k are in the reciprocal axes of the conventional cell.", "The remaining notes are on the crystal's structure and ground state.", "In a crystal of molecules, the gap in r²SCAN+rVV10 was typically 35 to 45% narrower than by G₀W₀ in our tests."], "structure": {"cell": {"a": 7.765, "b": 8.232, "c": 9.36, "alpha": 114.59, "beta": 98.25, "gamma": 107.89}, "sites": [["C", "2i", 0.0025, 0.2883, 0.4639], ["C", "2i", 0.0904, 0.8257, 0.3554], ["C", "2i", 0.0949, 0.2075, 0.7153], ["C", "2i", 0.1454, 0.1673, 0.8544], ["C", "2i", 0.1899, 0.3255, 0.5298], ["C", "2i", 0.2358, 0.2833, 0.6555], ["H", "2i", 0.0452, 0.6868, 0.6368], ["H", "2i", 0.0225, 0.0593, 0.8553], ["H", "2i", 0.1035, 0.3722, 0.0561], ["H", "2i", 0.2112, 0.8877, 0.3207], ["H", "2i", 0.2593, 0.1162, 0.8443], ["H", "2i", 0.2989, 0.3354, 0.1079], ["H", "2i", 0.2768, 0.8192, 0.5322], ["H", "2i", 0.2972, 0.3825, 0.481], ["H", "2i", 0.3013, 0.4713, 0.0125], ["H", "2i", 0.3818, 0.3081, 0.7068], ["P", "2i", 0.2844, 0.7609, 0.953], ["P", "2i", 0.4616, 0.1578, 0.2416], ["O", "2i", 0.08, 0.6263, 0.8661], ["O", "2i", 0.2879, 0.9631, 0.0915], ["O", "2i", 0.3602, 0.8341, 0.8288], ["O", "2i", 0.4094, 0.3238, 0.2643], ["O", "2i", 0.4195, 0.6993, 0.0242], ["O", "2i", 0.4921, 0.8755, 0.6154], ["N", "2i", 0.1314, 0.7863, 0.4779], ["N", "2i", 0.2174, 0.3491, 0.0172]], "relaxed_in": "r²SCAN+rVV10", "starting_structure": "a measured one from the Crystallography Open Database"}, "values": {"refractive_index_at_long_wavelengths": 1.64, "electronic_permittivity": 2.69, "refractive_index_at_589_nm": 1.66, "refractive_index_at_589_nm_by_polarisation": {"at 43° from b": 1.53, "at 29° from a": 1.71, "at 31° from c": 1.74}, "birefringence_at_long_wavelengths": 0.195, "birefringence_at_589_nm": 0.213, "abbe_number": 41, "onset_of_direct_absorption_at_1_per_μm_eV": 5.06, "onset_above_band_gap_eV": 0.13, "onset_of_direct_absorption_at_10_per_μm_eV": 5.52, "direct_absorption_at_589_nm_per_μm": 0, "efficiency_of_an_ideal_solar_cell_0.5_μm_thick_by_direct_absorption_percent": 0.0}, "ground_state": {"method": "r²SCAN+rVV10", "program": "dft", "energy_above_hull_meV_per_atom": 126, "magnetic_order": "none"}, "notes_on_the_results": {"notes": ["Every transition is moved up by 1.24 eV, which makes the least direct gap 5.06 eV, as in HSE06. The band gap in HSE06 is 4.93 eV, and without phonons nothing is absorbed between the two.", "The transition across r²SCAN+rVV10's least direct gap, at the zone-boundary point k = (0, 0, 0.5), is weak: its Kane energy 2|p|²/m is 0.05 eV, as a mean over polarisations. The first transition at that point whose mean Kane energy is 1 eV or more lies 1.03 eV higher.", "Some polarisation reaches 1 per μm at 5.06 eV, and at 5.32 eV all of them do, a spread of 0.27 eV. The first polarisation lies at 24° from a and the last at 45° from b, 70° apart.", "Up to 12 eV, the mean ε₂, smoothed by 0.1 eV, has peaks of 1.7 at 5.7 eV, 2.2 at 6.7 eV and 1.0 at 7.6 eV."]}, "run_times": {"this_property": ["HSE06 single point with band energies (52 atoms, 12 k-points, bands at 7 k-points): 34 s on 16 vCPUs (Intel Xeon).", "r²SCAN+rVV10 single point with independent-particle optics (52 atoms, 36 k-points, 212 bands, k·p interpolation between the k-points): 25 s on 16 vCPUs (AMD EPYC).", "r²SCAN+rVV10 single point with independent-particle optics (52 atoms, 36 k-points, 1 k-point for the optics, 78 empty bands): 17 s on 16 vCPUs (AMD EPYC).", "Together these used 20 vCPU-minutes."]}}